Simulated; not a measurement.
{"formula": "Tl5LaSe4", "space_group": "C2/m", "property": "relaxed structure and formation energy", "method": {"name": "r²SCAN+rVV10", "program": "our DFT code"}, "notes": ["A learned potential took the relaxation's first steps, and DFT finished it. No distortion of lower symmetry was looked for, except any that an order of spins or orbitals brings, so the crystal may be unstable against one.", "The values with spin–orbit coupling rest on a further run, with no atom moved. All the others leave it out. In our tests on six compounds, our DFT code and VASP differed by 0.01 eV per atom on average in the coupling's effect on the formation energy.", "The hull is built from a list of measured and predicted phases of these elements, in the same method. Most of those were relaxed by a learned potential and then loosely by DFT, which in a few left the potential's cell as it was.", "Without spin–orbit coupling, which lowers free atoms of Tl, Pb, Bi and Po, the cohesive energy is too high.", "A label such as Tl1 counts that element's sites, in the structure's order.", "Our list of phases has no other structure of this formula, so none was compared.", "Without spin–orbit coupling, a narrow gap in r²SCAN+rVV10 of a compound of Sb, Te, Hg or Tl can be too wide as well as too narrow.", "With spin–orbit coupling a gap in r²SCAN+rVV10 is usually too narrow, so it needn't be nearer the real one than the gap without."], "caution": "Some of these results are doubtful; see the notes after them.", "values": {"formation_energy_eV_per_atom": -0.895, "energy_above_hull_meV_per_atom": 18, "cohesive_energy_eV_per_atom": 3.57, "band_gap_eV": 0.66, "gap_is_direct": false, "least_direct_gap_eV": 1.47, "density_g_per_cm3": 7.78, "volume_Å3_per_atom": 31.51, "magnetic_order": "none", "formation_energy_with_spin_orbit_eV_per_atom": -0.84, "band_gap_with_spin_orbit_eV": 0.53, "least_direct_gap_with_spin_orbit_eV": 1.22, "dimensions_of_bonding": 3, "is_polar": false, "nearest_neighbours_Å": {"Tl–Se": 2.94, "La–Se": 2.99}, "neighbours": {"Tl1": "4 Se at 3.30 Å and 4 Tl at 3.53 Å", "Tl2": "3 Se (1 at 2.94 and 2 at 3.06 Å) and 2 Tl at 3.54 Å [TlSe₃, with angles of 89 and 92°]", "Tl3": "4 Se (2 at 3.01, 1 at 3.13 and 1 at 3.50 Å) and 2 Tl at 3.53 Å [TlSe₄, all to one side, with angles of 82, 86, 94 and 161°; 1 more Se at 3.87 Å]", "La": "6 Se (2 at 2.99 and 4 at 3.02 Å) [LaSe₆ octahedron, angles 86 to 94°]", "Se1": "1 La at 2.99 Å and 5 Tl (2 at 3.01, 2 at 3.06 and 1 at 3.13 Å)", "Se2": "4 Tl (1 at 2.94, 2 at 3.30 and 1 at 3.50 Å) and 2 La at 3.02 Å"}, "lowest_mixture_of_other_formulas": [{"formula": "Tl2Se", "space_group": "P3", "share_of_atoms": 0.6, "formation_energy_eV_per_atom": -0.424, "structure_is_by_analogy": true}, {"formula": "TlLaSe2", "space_group": "R-3m", "share_of_atoms": 0.4, "formation_energy_eV_per_atom": -1.645, "structure_is_by_analogy": true}], "energy_above_that_mixture_meV_per_atom": 18}, "structure": {"cell": {"a": 18.867, "b": 4.41, "c": 8.484, "beta": 116.79}, "sites": [["Tl", "2a", 0, 0, 0], ["Tl", "4i", 0.2898, 0, 0.1829], ["Tl", "4i", 0.3511, 0, 0.7172], ["La", "2c", 0, 0, 0.5], ["Se", "4i", 0.1654, 0, 0.5393], ["Se", "4i", 0.4536, 0, 0.2282]], "relaxed_in": "r²SCAN+rVV10", "before_relaxation": {"source": "a calculated one from the Alexandria database", "space_group": "C2/m", "cell": {"a": 19.42, "b": 4.435, "c": 8.743, "beta": 113.54}, "sites": [["Tl", "2a", 0, 0, 0], ["Tl", "4i", 0.3048, 0, 0.1851], ["Tl", "4i", 0.3469, 0, 0.6963], ["La", "2c", 0, 0, 0.5], ["Se", "4i", 0.1634, 0, 0.5503], ["Se", "4i", 0.4669, 0, 0.2437]]}}, "notes_on_the_results": {"notes": ["With a gap as narrow as this crystal's, r²SCAN+rVV10 can put the wrong valley lowest, as it does in Ge.", "Through its 4 Se, Tl1 shares edges with 2 Tl and 2 La, and corners with 8 Tl (Tl–Se–Tl 62 to 118°) and 4 La. Through its 3 Se, Tl2 shares edges with 1 Tl and 2 La, and corners with 9 Tl (Tl–Se–Tl 77 to 180°). Through its 4 Se, Tl3 shares edges with 3 Tl and 2 La, and corners with 9 Tl (Tl–Se–Tl 62 to 180°) and 1 La. Through its 6 Se, La shares edges with 10 Tl and 2 La, and corners with 6 Tl.", "The formation energy is relative to hcp Tl, double hcp La and trigonal Se.", "No moments survive from a start with parallel spins.", "The band gap is indirect, from the zone-boundary point k = (1, 0, −0.5) to a point near k = (0.73, 0.41, −0.21). The least direct gap lies at the zone-boundary point k = (1, 0, −0.5). Here k is in the reciprocal axes of the conventional cell."], "on_the_method": {"known_error": "On compounds with a large volume per atom in our tests, it missed measured formation enthalpies by 0.06 eV per atom and volumes by 1.7% on average. Its competing phases and elements may have used any of our builds. Put on one zero, their energies agreed within 0.13 meV per atom in nine of ten, but about one magnetic run in fifty ended in another state."}}, "run_times": {"relaxation_and_ground_state": ["The learned potential PET-MAD, first guess at the structure, which DFT may not use (10 atoms): 12 s on 4 vCPUs (AMD EPYC).", "Our DFT code, r²SCAN+rVV10 single point, 2 runs (10 atoms): 15 s (48 k-points) and 24 s (36 k-points, spin-polarised) on 4 vCPUs (Intel Xeon).", "Our DFT code, r²SCAN+rVV10 relaxation, 2 runs (10 atoms): 10 s (36 k-points, 8 steps) and 10 s (135 k-points, 2 steps) on 16 vCPUs (Intel Xeon).", "Our DFT code, r²SCAN+rVV10 single point with band energies, 3 runs (10 atoms, 80 k-points): from 9 s (bands at 30 k-points) to 14 s (bands at 40 k-points) on 16 vCPUs (Intel Xeon), summing to 36 s.", "Our DFT code, r²SCAN+rVV10+SOC single point with band energies, 2 runs (10 atoms, 48 k-points): 24 s (bands at 11 k-points) and 26 s (with a search for the band edges over many further k-points) on 16 vCPUs (Intel Xeon).", "Together these used 32 vCPU-minutes."]}}